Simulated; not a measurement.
{"formula": "RbGdW2O8", "space_group": "C2/c", "property": "magnetocrystalline anisotropy and orbital moments", "method": {"name": "r²SCAN with spin–orbit coupling, in the projected form, by second variation, and then self-consistently", "program": "dft", "known_error": "On insulators of Gd and Eu in our tests, the results that passed our checks missed the measured anisotropy by up to 0.4 meV for each such atom. r²SCAN has no unique form for spins that can tilt. On 60 random magnets with small cells, in the DFT code but with older PAW data and coarser k-meshes, the spin–orbit part in its multicollinear form, which we trust less, differed from the projected form's by a median of 21%, and had the other sign for 6."}, "notes": ["These values belong to the calculated collinear order, which may well not be the real one, and another order would have others.", "A half-filled f shell has next to no orbital moment, so its own anisotropy is small. In our tests on gadolinium and on compounds of it and of europium, the results that passed our checks missed the measured anisotropy by up to 0.4 meV for each such atom in insulators, in r²SCAN, and by up to 1.8 in metals, in PBEsol.", "The anisotropy is for 0 K, and includes the dipolar energy. We haven't tested the orbital moments against measurements.", "The remaining notes are on the crystal's structure and ground state.", "In a wide-gap oxide of Ti, V, Nb, Ta, Mo or W, the gap in r²SCAN is typically 0 to 15% below the measured edge of absorption, by our tests.", "r²SCAN can choose the wrong magnetic order, or give one to a crystal that really has none."], "caution": "The crystal's structure or ground state is in some doubt; see the notes after the results.", "structure": {"cell": {"a": 10.729, "b": 10.537, "c": 7.604, "beta": 130.53}, "sites": [["Rb", "4e", 0, 0.1977, 0.25], ["Gd", "4e", 0, 0.7726, 0.25], ["W", "8f", 0.1942, 0.499, 0.732], ["O", "8f", 0.0237, 0.3931, 0.9719], ["O", "8f", 0.1301, 0.0785, 0.6939], ["O", "8f", 0.1881, 0.4291, 0.4379], ["O", "8f", 0.2273, 0.1569, 0.1317]], "relaxed_in": "r²SCAN", "starting_structure": "a measured one from the Crystallography Open Database"}, "values": {"anisotropy_constant_MJ_per_m3": 0.0057, "anisotropy_energy_meV_per_magnetic_atom": 0.0058, "hard_axis": "[−0.20 0 1]", "direction_is_clear_of_the_known_error": false, "orbital_moments_μB": {"spins along [0.90 0 1]": {"Gd": 0.015}, "spins along b": {"Gd": 0.013}}}, "ground_state": {"method": "r²SCAN", "program": "dft", "energy_above_hull_meV_per_atom": 0, "magnetic_order": "antiferromagnetic", "kind_of_order_is_decided_in_this_method": false}, "notes_on_the_results": {"notes": ["In the calculated order, spins are opposed in all of the Gd–Gd pairs at 4.12 Å. The real crystal's pattern can be another.", "Spin–orbit coupling is added to the collinear state by second variation, and then self-consistently. In r²SCAN the spin moments within atomic spheres are Gd ±6.87 μB. Without spin–orbit coupling, and on a rough k-mesh, the gap is about 4.1 eV. With the coupling, the narrowest in the self-consistent runs is 4.10 eV.", "The easiest direction comes out as [0.90 0 1]. Spins along b cost 0.0058 meV per magnetic atom more, and along [−0.20 0 1], the hardest, 0.1980. The barrier between the first two is K = 0.0057 MJ/m³, to within about 0.0025 from the k-points and their smearing. K is less than semilocal functionals can miss by for half-filled f shells, so which direction is easier isn't settled.", "In meV per magnetic atom, the energy along b less that along [0.90 0 1] is made of +0.092 from spin–orbit coupling in second variation, −0.003 from making it self-consistent and −0.082 from the dipolar fields between the atoms (without a sample's shape). Half the change in each element's spin–orbit energy is Rb −0.001, Gd +0.102, W −0.030, O +0.005. That splits what two elements cause together equally between them, and would add up to the first part if second order were exact.", "Orbital moments are means over a site's atoms, projected on orthogonalised (Löwdin) atomic orbitals, in second variation, and positive where parallel to the atom's spin.", "The dipolar part is summed over the spin density of the run without spin–orbit coupling. It leaves out each atom's field on itself, taking an atom to be all the points that lie nearest to it. With touching spheres as the atoms, it would be −0.081 meV per magnetic atom, in place of −0.082.", "In its projected form, r²SCAN sees the spin density only along the direction that is being tested, so a tilt of the spins away from that direction has no exchange field.", "The finest k-mesh has 216 points, with a smearing of 0.05 eV. The directions are compared by their free energies at that smearing. The PAW data and the cutoff, of 594 eV, are the defaults of the DFT code.", "The remaining notes are on the crystal's structure and ground state.", "Learned potentials relaxed some other structures of this formula and put them higher, and DFT didn't calculate them, so one may still be lower.", "The magnetic order is undecided, since the lowest states are too close to rank with confidence."]}, "run_times": {"this_property": ["r²SCAN single point (24 atoms, 3×3×3 k-mesh, spin-polarised): 16 s on 16 vCPUs (Intel Xeon).", "NumPy and SciPy, dipolar sum over the spin density: 10 s on 16 vCPUs (Intel Xeon).", "r²SCAN single point with force-theorem magnetic anisotropy, continued from the converged state (24 atoms, 3×3×3 k-mesh, 6×6×6 k-mesh for the non-self-consistent bands, spin-polarised): 2.5 min on 16 vCPUs (Intel Xeon).", "r²SCAN+SOC single point, 4 runs (24 atoms, 6×6×6 k-mesh, non-collinear): 3.4 to 4.4 min each on 16 vCPUs (Intel Xeon), summing to 16 min.", "Together these used 5.0 vCPU-hours."]}}